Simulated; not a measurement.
{"formula": "CrHfVO6", "space_group": "P4_2nm", "property": "magnetocrystalline anisotropy and orbital moments", "method": {"name": "r²SCAN with spin–orbit coupling, by second variation with a local stand-in for r²SCAN's exchange–correlation kernel in the spins' response", "program": "dft", "known_error": "Our tests hardly cover such a crystal, and so don't give its error."}, "notes": ["Orbital moments are means over a site's atoms, within atomic spheres, in second variation, and positive where parallel to the atom's spin.", "With so heavy an element, second variation can be a third off a self-consistent result.", "The finest k-mesh has 576 points, with 112 empty bands and a smearing of 0.05 eV.", "The anisotropy is for 0 K, and includes the dipolar energy. We haven't tested the orbital moments against measurements.", "An element's sites are numbered as they come in the structure.", "The remaining notes are on the crystal's structure and ground state.", "In our tests on oxides, the gap in r²SCAN with a U missed measured ones by 0.5 eV on average, and was about as often too wide as too narrow.", "r²SCAN+U can choose the wrong magnetic order, or give one to a crystal that really has none."], "caution": "Some of these results are doubtful; see the notes after them.", "structure": {"cell": {"a": 4.622, "c": 8.989}, "sites": [["Cr", "2a", 0, 0, 0], ["Hf", "2a", 0, 0, 0.3298], ["V", "2a", 0, 0, 0.6632], ["O", "4c", 0.1838, 0.1838, 0.8286], ["O", "4c", 0.1962, 0.1962, 0.5178], ["O", "4c", 0.2081, 0.2081, 0.1627]], "relaxed_in": "r²SCAN+U (U = 1 eV on Cr and 1 eV on V)", "starting_structure": "a calculated one from the Alexandria database"}, "values": {"anisotropy_constant_MJ_per_m3": 0.037, "anisotropy_energy_meV_per_magnetic_atom": 0.022, "easy_axis": "c", "direction_is_clear_of_the_known_error": false, "spin_magnetisation_T": 0.36, "orbital_moments_μB": {"spins along c": {"Cr": -0.028, "V": -0.005}, "spins along a": {"Cr": -0.027, "V": -0.005}}}, "ground_state": {"method": "r²SCAN+U", "program": "dft", "energy_above_hull_meV_per_atom": 95, "magnetic_order": "ferromagnetic"}, "notes_on_the_results": {"notes": ["These values may be far off, even in sign, since it is an insulator whose V has 0 of one spin's d orbitals, and none of the other's, over 80% full.", "Spin–orbit coupling is added to the collinear state by second variation. In r²SCAN the spin moments within atomic spheres are Cr 2.29, V 0.22, O2 −0.03 μB. This calculation leaves out the U, so its moments and gap differ from the ground state's. Without spin–orbit coupling, and on a rough k-mesh, the gap is about 0.5 eV.", "The easy axis comes out as c. Spins at right angles to it, along a, cost 0.0223 meV per magnetic atom more, so K = 0.0372 MJ/m³, to within about 0.0139 from the k-points and their smearing. K is less than semilocal functionals usually miss by in an insulator, so which direction is easier isn't settled.", "In meV per magnetic atom, the energy along a less that along c is made of +0.0220 from spin–orbit coupling in second variation and +0.0002 from the dipolar fields of every atom's moment, an anion's too (without a sample's shape). Half the change in each element's spin–orbit energy is Cr −0.0009, Hf +0.0232, V +0.0038, O −0.0031. That splits what two elements cause together equally between them, and would add up to the first part if second order were exact.", "The anisotropy field 2|K|/M would be 0.256 T and the hardness 0.59, but no field, magnetic hardness or energy product is given as a value, since K's sign isn't settled."]}, "run_times": {"this_property": ["r²SCAN single point with force-theorem magnetic anisotropy (18 atoms, 72 k-points, spin-polarised): 1.9 min on 4 vCPUs (AMD EPYC).", "r²SCAN single point with force-theorem magnetic anisotropy (18 atoms, 72 k-points, 576-point k-mesh for the non-self-consistent bands, spin-polarised): 85 s on 16 vCPUs (AMD EPYC).", "pymatgen, Ewald sums of magnetic dipoles: 1 s on 4 vCPUs (AMD EPYC).", "Together these used 30 vCPU-minutes."]}}